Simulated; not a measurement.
{"subject": "ZnO with Ge on 6.25% of the Zn sites (2.6×10²¹ cm⁻³)", "series": ["Dopants on 6.25% of the Zn sites of ZnO (2.6×10²¹ cm⁻³)", "Ge on Zn in ZnO"], "host": {"name": "ZnO", "space_group": "P6_3mc", "conventional_vectors_ang": {"a": [3.235, 0.0, 0.0], "b": [-1.618, 2.802, 0.0], "c": [0.0, 0.0, 5.212]}, "about": "Its lattice was relaxed beforehand in our DFT code, with r²SCAN.", "conduction_edge_at": "Γ", "valence_edge_at": "Γ"}, "cell": {"about": "One neutral dopant in a periodic cell with the undoped lattice, so the dopants form an ordered array, all of them substitutional, with no pairs, clusters or compensating defects. It doesn't show whether so much can be dissolved, or how much of it would be active in a real sample. In particular, one neutral dopant can't form a negative DX centre by taking another's electron.", "formula": "Zn15O16Ge", "nearest_dopants_apart_ang": 6.5, "vectors_ang": [[6.471, 0.0, 0.0], [3.235, 5.604, 0.0], [0.0, 0.0, 10.423]]}, "structure": {"method": "r²SCAN in VASP 6.6.1 (our patched build), on a k-mesh of 4×4×4, shifted off Γ, with our own optimiser. PBEsol first relaxed 6 starts with no symmetry in a cell of 72 atoms: the dopant on its site, with its neighbours moved out or in, with a bond broken in either of two ways, and shaken. r²SCAN then relaxed the lowest few there, each with the symmetry that it nearly had, and the best once more with no symmetry and a bond stretched. That search was repeated in a cell of 32 atoms, where free electrons cost more, and its best form, if new, was tried too. The lowest, and up to five others that might be lower at this concentration, were then relaxed in this cell. A form with less symmetry is taken only if it's lower by about 0.03 eV. In r²SCAN, a dopant whose valence differs from the replaced atom's began with a moment, and unless one is given lost it, or was lower without it. A hybrid's own relaxation, which wasn't run, might trap a carrier that this leaves free.", "known_error": "The search can miss a lower form for a dopant with two or more spare electrons. ", "site": "Zn site, beside 4 O", "point_group": "m", "keeps_the_site's_symmetry": false, "dopant's_move_ang": 0.35, "bonds_ang": ["O 1.850", "O 1.850", "O 1.925", "O 2.985"], "the_replaced_atom's_bonds_ang": ["O 1.971", "O 1.971", "O 1.971", "O 1.978"], "atoms_near_the_dopant_ang": ["Ge 0.000 0.000 0.000", "O 0.238 1.741 -0.577", "O 1.627 -0.664 -0.577", "O 0.365 0.211 1.879", "Zn -1.301 -0.751 2.540", "O -2.389 -1.379 -1.142", "Zn -1.373 -2.652 -0.110", "Zn -2.983 0.136 -0.110", "Zn -1.417 -0.818 -2.724"], "other_forms": [{"energy_over_it_eV": 0.39, "site": "Zn site, beside 4 O", "point_group": "3m", "keeps_the_site's_symmetry": true, "dopant's_move_ang": 0.11, "bonds_ang": ["O 1.978", "O 1.978", "O 1.978", "O 2.607"]}]}, "lattice_strain": {"method": "r²SCAN in VASP 6.6.1 (our patched build): the doped cell's stress, less the undoped cell's and corrected for the plane waves' cutoff and the forces left on its atoms, over the host's stiffness. This is the strain that would free the cell, to first order, averaged over the dopant's orientations. It includes the free carriers' own effect. The bands below are at the undoped lattice, and the gap's further change is the undoped host's under this strain, in r²SCAN.", "known_error": "Against measured lattices, for 17 dopants in Si, Ge, diamond, GaAs, GaSb and two oxides, the median error in the strain over the dopants' density was 0.25 Å³, or 9%, with every sign right, which passed our check. In those oxides, Nb's in SrTiO₃ was 1% too large, and Sn's in In₂O₃ 37% too small. It has no layered host.", "mean_linear_strain_percent": -0.021, "by_axis_percent": {"across c": 0.117, "along c": -0.298}, "linear_strain_over_the_dopants'_density_ang3": -0.08, "gap's_further_change_eV": 0.006}, "bands": {"method": "Each method is a self-consistent run in VASP 6.6.1 (our patched build) on the structure above, with a Gaussian smearing of 0.08 eV and no spin–orbit coupling. Our own script unfolds its orbitals by projecting them on the host's Bloch states. A doped cell's band edge is where most of the weight of the host's edge state has gone, so the dopant's own states may lie in the gap beyond it. Where the dopant splits degenerate states, an edge or valley is the mean of those that fold onto one k-point of the cell. Changes are from the same cell with no dopant, and an edge's own shift is against the mean potential at the cores of the host's atoms beyond the dopant's neighbours. A share on an atom is that of the weight within all the atoms' spheres. Carriers count as free where over half of their orbital (or 35%, if that gives a whole number of them) lies on the host's few states nearest the edge, or nearly all on its nearest dozen, and the edge itself holds some. Two filled orbitals that share one such state evenly count as one. The plane waves reach 430 eV, with the PAW files Ge_d_GW, O_GW and Zn_GW. Levels are from the doped cell's valence edge, and their ranges are over the k-points that were run. The dopant's own are the states with over a quarter of their weight on it, within the energies that were looked at. For these levels, an edge that isn't well defined is taken as the undoped cell's, aligned by the potential at the cores, or, in a cell with no free carriers or partly filled band, as its lowest empty level, if that is higher.", "known_error": "Which of a dopant's carriers are bound, and its own levels, weren't checked against measurements, and one dopant in a cell can't be a mixture of charge states. Mo on 6.25% of In₂O₃'s In sites has no free electrons here in HSE06, though measured Mo-doped films have 2 to 5×10²⁰ cm⁻³. In our tests on F in ZnO and Al in Si, a cutoff of 620 eV with finer grids moved the meta-GGAs' change of gap, Fermi level and mass by at most 1%. For Al in 54 atoms of Si, a finer k-mesh moved HSE06's by 3%, 1% and under 1%. The array's shape matters. For 147 dopants in two shapes of cell, scaled to one concentration, r²SCAN's change of gap differed by a median of 0.012 eV (28% of it), and for one in ten by over 0.04 eV, or more than its own size.", "HSE06, a screened hybrid": {"k_mesh": "3×3×3, through Γ", "spin": "It was run without spin.", "outcome": "It gives no free carriers.", "undoped_gap_eV": 2.514, "conduction_edge": {"note": "It isn't well defined, since the dopant spreads its weight over levels that lie well apart.", "split_between": [{"shift_eV": -1.845, "weight_percent": 24}, {"shift_eV": 0.825, "weight_percent": 64}]}, "valence_edge": {"shift_eV": -0.072, "weight_kept_percent": 67, "on_the_dopant_percent": 0.5, "split_between": [{"shift_eV": -0.164, "weight_percent": 22}, {"shift_eV": -0.039, "weight_percent": 36}, {"shift_eV": 0.019, "weight_percent": 9}]}, "gap_between_the_cell's_filled_and_empty_bands_at_the_k_points_run_eV": 2.005, "conduction_band_at_the_level_that_one_electron_for_each_dopant_would_reach": {"slope_over_the_undoped_band's": 0.86, "with_only_the_seven_nearest_put_down_to_the_array": 0.82, "with_the_array's_own_slowing": 0.66, "weight_kept_percent": 67, "on_the_dopant_percent": 5.9, "mostly_in_its_shell": "p", "on_the_replaced_atom_when_undoped_percent": 2.7}, "impurity_bands_in_the_gap": [{"mean_eV": 1.27, "range_eV": [0.74, 1.41], "filled_percent": 100, "on_the_dopant_percent": 30, "on_its_neighbours_percent": 50, "can_hold_electrons": 2}], "dopant's_own_levels": [{"shell": "s", "lies": "in the gap", "mean_eV": 1.32, "range_eV": [1.28, 1.41], "filled_percent": 100, "on_the_dopant_percent": 31}], "energies_looked_at_eV": [-1.1, 6.9]}, "r²SCAN, a meta-GGA": {"k_mesh": "6×6×6, shifted off Γ", "spin": "It was run without spin.", "outcome": "It gives no free carriers.", "undoped_gap_eV": 1.232, "conduction_edge": {"note": "It isn't well defined, since the dopant spreads its weight over levels that lie well apart.", "split_between": [{"shift_eV": -1.034, "weight_percent": 28}, {"shift_eV": 0.915, "weight_percent": 54}]}, "valence_edge": {"shift_eV": -0.074, "weight_kept_percent": 64, "on_the_dopant_percent": 0.7, "split_between": [{"shift_eV": -0.199, "weight_percent": 14}, {"shift_eV": -0.051, "weight_percent": 36}, {"shift_eV": -0.009, "weight_percent": 14}, {"shift_eV": 0.199, "weight_percent": 10}]}, "gap_between_the_cell's_filled_and_empty_bands_at_the_k_points_run_eV": 1.299, "conduction_band_at_the_level_that_one_electron_for_each_dopant_would_reach": {"slope_over_the_undoped_band's": 0.87, "with_only_the_seven_nearest_put_down_to_the_array": 0.84, "with_the_array's_own_slowing": 0.68, "weight_kept_percent": 67, "on_the_dopant_percent": 5.8, "mostly_in_its_shell": "p", "on_the_replaced_atom_when_undoped_percent": 2.6}, "impurity_bands_in_the_gap": [{"mean_eV": 0.81, "range_eV": [0.27, 0.92], "filled_percent": 100, "on_the_dopant_percent": 26, "on_its_neighbours_percent": 50, "can_hold_electrons": 2}], "energies_looked_at_eV": [-1.2, 5.7]}, "TASK, a meta-GGA made for band gaps": {"k_mesh": "6×6×6, shifted off Γ", "spin": "It was run without spin.", "outcome": "It gives no free carriers.", "undoped_gap_eV": 2.068, "conduction_edge": {"note": "It isn't well defined, since the dopant spreads its weight over levels that lie well apart.", "split_between": [{"shift_eV": -1.678, "weight_percent": 20}, {"shift_eV": 0.77, "weight_percent": 66}]}, "valence_edge": {"shift_eV": -0.077, "weight_kept_percent": 66, "on_the_dopant_percent": 0.6, "split_between": [{"shift_eV": -0.189, "weight_percent": 18}, {"shift_eV": -0.05, "weight_percent": 36}, {"shift_eV": 0.01, "weight_percent": 12}, {"shift_eV": 0.389, "weight_percent": 8}]}, "gap_between_the_cell's_filled_and_empty_bands_at_the_k_points_run_eV": 1.945, "conduction_band_at_the_level_that_one_electron_for_each_dopant_would_reach": {"slope_over_the_undoped_band's": 0.86, "with_only_the_seven_nearest_put_down_to_the_array": 0.82, "with_the_array's_own_slowing": 0.66, "weight_kept_percent": 66, "on_the_dopant_percent": 6.1, "mostly_in_its_shell": "p", "on_the_replaced_atom_when_undoped_percent": 2.7}, "impurity_bands_in_the_gap": [{"mean_eV": 0.88, "range_eV": [0.47, 0.97], "filled_percent": 100, "on_the_dopant_percent": 27, "on_its_neighbours_percent": 51, "can_hold_electrons": 2}], "energies_looked_at_eV": [-1.2, 6.4]}, "LAK, a meta-GGA made for gaps and bonding": {"k_mesh": "6×6×6, shifted off Γ", "spin": "It was run without spin.", "outcome": "It gives no free carriers.", "undoped_gap_eV": 1.464, "conduction_edge": {"note": "It isn't well defined, since the dopant spreads its weight over levels that lie well apart.", "split_between": [{"shift_eV": -1.18, "weight_percent": 27}, {"shift_eV": 0.869, "weight_percent": 58}]}, "valence_edge": {"shift_eV": -0.075, "weight_kept_percent": 66, "on_the_dopant_percent": 0.6, "split_between": [{"shift_eV": -0.189, "weight_percent": 16}, {"shift_eV": -0.05, "weight_percent": 36}, {"shift_eV": -0.001, "weight_percent": 13}, {"shift_eV": 0.284, "weight_percent": 9}]}, "gap_between_the_cell's_filled_and_empty_bands_at_the_k_points_run_eV": 1.436, "conduction_band_at_the_level_that_one_electron_for_each_dopant_would_reach": {"slope_over_the_undoped_band's": 0.87, "with_only_the_seven_nearest_put_down_to_the_array": 0.84, "with_the_array's_own_slowing": 0.68, "weight_kept_percent": 68, "on_the_dopant_percent": 5.7, "mostly_in_its_shell": "p", "on_the_replaced_atom_when_undoped_percent": 2.7}, "impurity_bands_in_the_gap": [{"mean_eV": 0.87, "range_eV": [0.36, 0.97], "filled_percent": 100, "on_the_dopant_percent": 26, "on_its_neighbours_percent": 50, "can_hold_electrons": 2}], "energies_looked_at_eV": [-1.2, 5.9]}, "agreement": "The methods agree on the number of free carriers."}, "run_times": ["PBEsol relaxation of a doped cell in VASP, 12 runs (32 to 72 atoms): 79 to 1,248 s each on 8 vCPUs (AMD EPYC, Intel Xeon).", "r²SCAN relaxation of a doped cell in VASP, 8 runs (32 to 72 atoms): 919 to 3,606 s each on 32 vCPUs (AMD EPYC, Intel Xeon).", "r²SCAN relaxation of a doped cell in VASP, 7 runs (32 atoms): 737 to 2,266 s each on 16 vCPUs (AMD EPYC, Intel Xeon).", "r²SCAN bands of the doped cell in VASP (32 atoms): 620 s on 32 vCPUs (Intel Xeon).", "r²SCAN stress of the doped cell in VASP (32 atoms): 683 s on 32 vCPUs (AMD EPYC).", "r²SCAN stress of the undoped cell in VASP (32 atoms): 1,227 s on 16 vCPUs (AMD EPYC).", "r²SCAN bands of the undoped cell in VASP (32 atoms): 494 s on 16 vCPUs (AMD EPYC).", "TASK bands of the doped cell in VASP (32 atoms): 766 s on 32 vCPUs (Intel Xeon).", "TASK bands of the undoped cell in VASP (32 atoms): 482 s on 16 vCPUs (AMD EPYC).", "LAK bands of the doped cell in VASP (32 atoms): 422 s on 32 vCPUs (AMD EPYC).", "LAK bands of the undoped cell in VASP (32 atoms): 256 s on 16 vCPUs (AMD EPYC).", "HSE06 bands of the doped cell in VASP (32 atoms): 2,533 s on 32 vCPUs (AMD EPYC).", "HSE06 bands of the undoped cell in VASP (32 atoms): 2,194 s on 32 vCPUs (Intel Xeon)."]}